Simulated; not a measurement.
{"formula": "Sr2CaSi2", "space_group": "Immm", "property": "optical response and colour of a metal", "method": {"name": "r²SCAN", "program": "dft", "known_error": "In our tests on 21 metals, its reflectance near 633 nm missed the measured one by 4 percentage points in the median, but by 19 to 28 in copper, TiN and AuAl₂, and in an earlier test by 38 in VN."}, "notes": ["The spectrum is that of independent particles, without local fields or spin–orbit coupling. The free electrons' damping isn't calculated, but taken as 0.1 eV. The transitions between bands are smeared by 0.1 eV, and their lifetimes, which would smooth peaks and dips, are left out.", "A reflectance is a flat surface's at normal incidence, and the colour is that of its mirror reflection in daylight. They and ε are means over polarisations. The film is free-standing and has that mean ε, and the sunlight is AM1.5G. The sphere is far smaller than the wavelength, and a value for a range is a mean over photon energy."], "caution": "Some of these results are doubtful; see the notes after them.", "structure": {"cell": {"a": 4.735, "b": 6.582, "c": 9.427}, "sites": [["Sr", "4i", 0, 0, 0.3013], ["Ca", "2b", 0, 0.5, 0.5], ["Si", "4g", 0, 0.3062, 0]], "relaxed_in": "r²SCAN", "starting_structure": "a calculated one from the Alexandria database"}, "values": {"unscreened_plasma_energy_of_free_electrons_eV": null, "polarisation_of_plasmon_and_onset": "none, as they are those of the mean ε", "lowest_plasmon_eV": null, "interband_onset_eV": null, "reflectance_percent": {"450 nm": 45, "550 nm": 50, "633 nm": 48, "650 nm": 47}, "permittivity_at_633_nm": {"ε1": 14, "ε2": 19}, "interband_ε2": {"0.5 eV": 4.4, "0.75 eV": 6.4, "1 eV": 8.7, "1.25 eV": 9.0, "1.5 eV": 8.4, "2 eV": 21, "3 eV": 12, "5 eV": 5.6}, "colour_CIELAB": {"L*": 76, "a*": -1, "b*": 4, "C*": 4}, "sunlight_absorbed_by_an_opaque_piece_percent": 57, "daylight_through_a_10_nm_film_percent": 25, "width_of_hyperbolic_range_eV": 0.0, "absorption_of_a_small_sphere_in_water_um2_per_um3": {"400 to 700 nm": 14, "700 to 1350 nm": 3.3}, "mean_interband_ε2_from_800_to_2500_nm": 7.7}, "ground_state": {"method": "r²SCAN", "program": "dft", "energy_above_hull_meV_per_atom": 94, "magnetic_order": "none"}, "notes_on_the_results": {"notes": ["In this method it is a semimetal, whose few free carriers depend on how the Fermi level is smeared. Their plasma energy comes out about 1.3 eV (1.7 along a, 0.8 along b and 1.3 along c), which is too rough to count as a value, and the plasmon gets none either.", "Up to 8 eV, the mean ε₂ of the transitions between bands has a local peak of 22 at 2.1 eV. It is already over 1 at 0.3 eV, the lowest energy that is looked at, so no onset is given.", "At 633 nm, by axis, ε is 15 + 11i along a, 7.5 + 29i along b and 19 + 17i along c. Depending on the polarisation, it reflects 41% along a, 56% along b and 48% along c, a contrast of 15 points.", "The absorption of a small sphere of it in water has no strong, clear peak between 0.5 and 5 eV, but rises to 90 μm² per μm³ by 5 eV. The sphere's plasmon needs ε₁ near −3.5 and a small ε₂.", "From 2.15 eV to 4.25 eV, ε₁ is negative for one polarisation and positive for another, and that is the widest of several such stretches. But to count as hyperbolic it has to be larger in size than ε₂ in both, and no such range is 0.05 eV wide. Within that stretch it comes nearest at 2.96 eV, where ε is 3.9 + 12i along a, −3.9 + 12i along b and 0.71 + 11i along c."]}, "run_times": {"this_property": ["r²SCAN single point with independent-particle optics (5 atoms, 540 k-points, 76 bands, k·p interpolation between the k-points): 72 s on 4 vCPUs (Intel Xeon)."]}}